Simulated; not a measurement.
{"formula": "C20H12N2O8", "space_group": "P-1", "property": "electric field gradients and quadrupole couplings", "method": {"name": "r²SCAN+rVV10", "program": "dft", "known_error": "In our tests on 74 crystals, 83 quadrupole couplings of various elements lay typically 10% from the measured ones, and within 25% four times in five, though small ones can be far off."}, "notes": ["The gradients are for atoms at rest. Vzz is the tensor's principal value of largest size. A coupling is the size of eQVzz/h, for the isotope's tabulated quadrupole moment Q (Stone, IAEA, INDC(NDS)-0833, 2021). A site's number counts its element's sites in the structure's order.", "Our tests had no ²H, and no ¹⁴N in a molecule. Where water or a CH₃, NH₃ or NH₄ group turns, a measured coupling is an average, and can be far smaller."], "caution": "Some of these results are doubtful; see the notes after them.", "values": {"sites": {"C1": {"Vzz_1e21_V_per_m2": 3.12, "asymmetry": 0.33}, "C2": {"Vzz_1e21_V_per_m2": 3.37, "asymmetry": 0.42}, "C3": {"Vzz_1e21_V_per_m2": -2.23, "asymmetry": 0.48}, "C4": {"Vzz_1e21_V_per_m2": 3.95, "asymmetry": 0.14}, "C5": {"Vzz_1e21_V_per_m2": -3.44, "asymmetry": 0.85}, "C6": {"Vzz_1e21_V_per_m2": 3.03, "asymmetry": 0.59}, "C7": {"Vzz_1e21_V_per_m2": -3.17, "asymmetry": 0.49}, "C8": {"Vzz_1e21_V_per_m2": 3.55, "asymmetry": 0.46}, "C9": {"Vzz_1e21_V_per_m2": 3.15, "asymmetry": 0.35}, "C10": {"Vzz_1e21_V_per_m2": -3.74, "asymmetry": 0.83}, "H1": {"Vzz_1e21_V_per_m2": 2.8, "asymmetry": 0.07, "isotope": "2H", "quadrupole_coupling_size_MHz": 0.193, "highest_NQR_line_MHz": 0.148}, "H2": {"Vzz_1e21_V_per_m2": 2.74, "asymmetry": 0.06, "isotope": "2H", "quadrupole_coupling_size_MHz": 0.189, "highest_NQR_line_MHz": 0.145}, "H3": {"Vzz_1e21_V_per_m2": 1.82, "asymmetry": 0.18, "isotope": "2H", "quadrupole_coupling_size_MHz": 0.126, "highest_NQR_line_MHz": 0.1}, "H4": {"Vzz_1e21_V_per_m2": 2.65, "asymmetry": 0.05, "isotope": "2H", "quadrupole_coupling_size_MHz": 0.183, "highest_NQR_line_MHz": 0.14}, "H5": {"Vzz_1e21_V_per_m2": 1.98, "asymmetry": 0.17, "isotope": "2H", "quadrupole_coupling_size_MHz": 0.137, "highest_NQR_line_MHz": 0.109}, "H6": {"Vzz_1e21_V_per_m2": 2.68, "asymmetry": 0.06, "isotope": "2H", "quadrupole_coupling_size_MHz": 0.185, "highest_NQR_line_MHz": 0.142}, "O1": {"Vzz_1e21_V_per_m2": -14.4, "asymmetry": 0.05, "isotope": "17O", "quadrupole_coupling_size_MHz": 8.9, "highest_NQR_line_MHz": 2.67}, "O2": {"Vzz_1e21_V_per_m2": -11.8, "asymmetry": 0.73, "isotope": "17O", "quadrupole_coupling_size_MHz": 7.27, "highest_NQR_line_MHz": 2.01}, "O3": {"Vzz_1e21_V_per_m2": 13.1, "asymmetry": 0.27, "isotope": "17O", "quadrupole_coupling_size_MHz": 8.12, "highest_NQR_line_MHz": 2.4}, "O4": {"Vzz_1e21_V_per_m2": -11.9, "asymmetry": 0.64, "isotope": "17O", "quadrupole_coupling_size_MHz": 7.37, "highest_NQR_line_MHz": 2.07}, "N": {"Vzz_1e21_V_per_m2": -2.12, "asymmetry": 0.96, "Vzz_axis": "towards a neighbouring H", "isotope": "14N", "quadrupole_coupling_size_MHz": 1.05, "highest_NQR_line_MHz": 1.04}}}, "structure": {"cell": {"a": 3.637, "b": 9.936, "c": 12.37, "alpha": 67.54, "beta": 83.63, "gamma": 84.48}, "sites": [["C", "2i", 0.0184, 0.2378, 0.2673], ["C", "2i", 0.0351, 0.6615, 0.3217], ["C", "2i", 0.0471, 0.025, 0.448], ["C", "2i", 0.1078, 0.7325, 0.1909], ["C", "2i", 0.1129, 0.3028, 0.1491], ["C", "2i", 0.1418, 0.092, 0.3265], ["C", "2i", 0.2762, 0.5383, 0.3192], ["C", "2i", 0.3582, 0.6037, 0.1944], ["C", "2i", 0.3534, 0.0165, 0.2631], ["C", "2i", 0.4365, 0.088, 0.1442], ["H", "2i", 0.0283, 0.4147, 0.0987], ["H", "2i", 0.1494, 0.702, 0.6864], ["H", "2i", 0.2712, 0.3842, 0.4787], ["H", "2i", 0.397, 0.9628, 0.9096], ["H", "2i", 0.3882, 0.2889, 0.0018], ["H", "2i", 0.4568, 0.9045, 0.3067], ["O", "2i", 0.006, 0.8453, 0.1131], ["O", "2i", 0.1554, 0.3013, 0.6031], ["O", "2i", 0.3968, 0.4142, 0.3945], ["O", "2i", 0.4434, 0.4303, 0.8813], ["N", "2i", 0.3168, 0.2277, 0.0914]], "relaxed_in": "r²SCAN+rVV10", "starting_structure": "a measured one from the Crystallography Open Database"}, "ground_state": {"method": "r²SCAN+rVV10", "program": "dft", "energy_above_hull_meV_per_atom": 343, "magnetic_order": "none"}, "notes_on_the_results": {"notes": ["By Löwdin's projections, N's p orbital along the axis of Vzz holds 1.36 electrons, and the two across it 1.27 each on average. These counts move charge from anions to cations, so they compare only between sites with like neighbours, and to about 0.03 electron. In our tests an imbalance of under 0.2 electron followed the gradient poorly.", "Where the asymmetry is near 1, Vzz's sign and axis say little.", "The remaining notes are on the crystal's structure and ground state.", "Its volume ends 6% smaller than in the measured structure from which it began. The calculation leaves out thermal and zero-point expansion.", "In our tests on crystals of molecules, so narrow a gap in r²SCAN+rVV10 was typically 25 to 40% narrower than HSE06's, which may itself be too narrow."]}, "run_times": {"this_property": ["r²SCAN+rVV10 single point with electric field gradients (42 atoms, 108 k-points): 20 s on 16 vCPUs (AMD EPYC).", "r²SCAN+rVV10 single point (42 atoms, 108 k-points): 30 s on 16 vCPUs (AMD EPYC).", "Together these used 13 vCPU-minutes."]}}